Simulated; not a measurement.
{"formula": "Rb3Ti3P7S25", "space_group": "P6_3", "property": "Bader charges", "method": {"name": "r²SCAN+rVV10, with Bader's analysis of the density", "program": "our DFT code", "known_error": "In our tests on over 100 crystals, our DFT code's and VASP's mean charges of an element differed by 0.01 e in the median, and by about 0.3 e at most, in perchlorates, where our DFT code's match a calculation with all the electrons."}, "notes": ["Sites are numbered by element in the order of the structure's list, and are given only where an element's atoms differ by 0.05 e or more.", "A Bader charge is not an oxidation state: in a salt it's usually smaller, and in an alloy it also counts how the atoms share the space.", "Our own script averages the atoms' charges, and gives any maximum of the density on a bond between two like atoms of a non-metal or metalloid to those atoms.", "The remaining notes are on the crystal's structure and ground state.", "The gap in r²SCAN+rVV10 is typically 20 to 30% too narrow, by our tests."], "values": {"mean_charges_e": {"Rb": 0.87, "Ti": 1.87, "P": 1.67, "S": -0.8}, "charges_of_unlike_sites_e": {"P1": 1.61, "P2": 1.68, "P3": 1.69, "S1": -0.97, "S2": -0.75, "S3": -0.74, "S4": -0.83, "S5": -0.8, "S6": -0.97, "S7": -0.8, "S8": -0.82, "S9": -0.6}, "mean_basin_volumes_Å3": {"Rb": 29.9, "Ti": 8.9, "P": 10.1, "S": 30.9}}, "structure": {"cell": {"a": 18.299, "c": 6.825}, "sites": [["Rb", "6c", 0.1222, 0.5161, 0], ["Ti", "6c", 0.082, 0.7734, 0.6086], ["P", "2b", "1/3", "2/3", 0.5024], ["P", "6c", 0.0632, 0.2588, 0.3896], ["P", "6c", 0.1308, 0.6374, 0.5053], ["S", "2b", "1/3", "2/3", 0.7875], ["S", "6c", 0.0629, 0.8198, 0.9222], ["S", "6c", 0.0673, 0.8704, 0.3979], ["S", "6c", 0.07, 0.3163, 0.1271], ["S", "6c", 0.0742, 0.6838, 0.3272], ["S", "6c", 0.085, 0.5151, 0.5074], ["S", "6c", 0.1181, 0.3471, 0.6039], ["S", "6c", 0.138, 0.6908, 0.772], ["S", "6c", 0.2542, 0.7028, 0.3604]], "relaxed_in": "r²SCAN+rVV10", "starting_structure": "a calculated one from the Open Quantum Materials Database"}, "ground_state": {"method": "r²SCAN+rVV10", "program": "our DFT code", "energy_above_hull_meV_per_atom": 0, "magnetic_order": "none"}, "notes_on_the_results": {"notes": ["The basins leave out 3% of the cell, where the density is under 0.001 electrons per bohr³."]}, "run_times": {"this_property": ["Our DFT code, r²SCAN+rVV10 single point with Bader charges (76 atoms, 24 k-points): 1.9 min on 16 vCPUs (AMD EPYC)."]}}